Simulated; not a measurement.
{"reaction": "Ca(OMe)2 → Ca(OMe) + OMe", "what": "Loss of OMe from dimethoxocalcium as a radical, in the gas", "ligands": {"OMe": "methoxo"}, "about": "Each species is calculated as one uncharged molecule in vacuum, in its lowest form found, whatever its form in a real solid, liquid or vapour. Molecules are chosen to fill series, and some have never been made.", "series": ["Loss of OMe from M(OMe)2 as a radical, in the gas", "Loss of X from CaX2 as a radical, in the gas"], "method": {"program": "The DFT code, in Gaussian basis sets, with all electrons and scalar relativity (X2C).", "structures": "Shapes, conformers and spins were searched with the learned potential OrbMol-v2. The lowest few of each spin were then relaxed in PBE0-D3(BJ), which also gave the harmonic vibrations. That used x2c-TZVPPall on C and H, and the energies' basis on other atoms.", "energies": "Single points on those structures, each with a search for lower electronic states, in x2c-TZVPPall (quadruple zeta from K on) with added diffuse functions, and with no counterpoise correction. Open shells are unrestricted, and so is a singlet where that lowers it. Each species has the spin that is lowest in ωB97M-V, which is the main method. ωB97M(2) is a double hybrid.", "CCSD(T)": "On restricted Hartree–Fock orbitals, in x2c-TZVPPall, plus MP2's change on going to x2c-QZVPPall with added diffuse functions. Hf to Hg instead have cc-pwCVTZ-PP and cc-pwCVQZ-PP, with core potentials. The valence is correlated, with any shells just under it, and the rest is frozen. It isn't extrapolated to a complete basis.", "thermal_terms": "An ideal gas at 1 bar, of rigid rotors with PBE0-D3(BJ)'s unscaled harmonic vibrations. The entropy of modes under about 100 cm⁻¹ is damped by Grimme's formula. Only one conformer counts, so entropies and free energies of floppy molecules are rough. All the methods share these terms, and the spin–orbit shift.", "charges_and_bond_orders": "Intrinsic charges and spin populations come from the DFT code's own form of intrinsic atomic orbitals, and bond orders are Wiberg–Mayer indices in similar orbitals.", "spin_orbit_coupling": "Only degenerate radicals' first-order lowering is counted, from their PBE0 orbitals, or for a free atom from the DFT code's built-in PBE atom."}, "check_against_measurements": "This reaction counts as unchecked, as the check had too few cases like it. On 36 measured main-group bond enthalpies (nearly all to H, halogens or alkyls, and none of them to Ga or In), ωB97M-V is off by a mean of 10 kJ/mol (3.1%), and passes the marks that were set beforehand.", "check_of_the_search": "Of 139 random reactions that were searched again, with 2.5 times the effort and other random starts, 0 of 263 species and 2 of 32 saddles came out over 4 kJ/mol lower. The largest fall in a barrier was 41 kJ/mol (13%). The reaction enthalpies moved by a mean of 0.1 kJ/mol (0.04%). That leaves out 1 whose repeat hadn't ended.", "products_less_reactants": {"enthalpy_at_298_K_kJ_per_mol": {"ωB97M-V": 399.2, "PBE0-D3(BJ)": 372.8, "r²SCAN-D4": 378.4, "ωB97M(2)": 388.5, "CCSD(T)": 403.6}, "agreement": "The 5 values agree on its sign. They span 31 kJ/mol, or 8% of ωB97M-V's.", "its_parts_kJ_per_mol": {"ωB97M-V electronic energy": 410.6, "spin–orbit shift": -0.8, "PBE0-D3(BJ) zero-point energy": -10.4, "heating to 298 K": -0.2}, "PBE0-D3(BJ)_entropy_at_298_K_J_per_mol_K": 131, "ωB97M-V_Gibbs_energy_at_1_bar_kJ_per_mol": {"298 K": 360, "500 K": 331, "700 K": 301}, "D3(BJ)_dispersion's_part_of_PBE0's_value_kJ_per_mol": 1.4}, "the_broken_bond_in_PBE0-D3(BJ)": {"ligand": "OMe", "distances_Å": {"Ca–O": 2.023}, "bond_order": 0.35, "relaxed_force_constant_N_per_m": 236, "ligand's_intrinsic_charge_e": -0.95, "ligand's_Bader_charge_e": -0.81, "electronic_energy_to_part_the_unrelaxed_fragments_kJ_per_mol": 392, "their_relaxation_afterwards_kJ_per_mol": {"the rest": -3, "the ligand": -5}}, "ceilings_on_the_rate": {"method": "A rough ceiling, as no path was searched: the equilibrium constant, times the rate at which the two products would rejoin if every collision of hard spheres 5 Å across did so, and at most kT/h. A barrier to rejoining, a change of spin or the need to line up makes the real rate lower, perhaps by powers of ten. It's the forward rate alone, in the high-pressure limit, so a small molecule at a reactor's pressure can be far slower, and a surface far faster. The rates aren't checked against measurements, and an error of 10 kJ/mol changes one 8-fold at 300 °C. The methods share their entropies, whose error can be tenfold too, and isn't in the spread.", "200 °C": {"log10_of_the_rate_per_s": {"ωB97M-V": -27.0, "PBE0-D3(BJ)": -24.1, "r²SCAN-D4": -24.7, "ωB97M(2)": -25.8, "CCSD(T)": -27.5}, "spread_across_methods_in_powers_of_ten": 3.4, "in_ωB97M-V": {"set_by": "the products' parting", "ΔH_kJ_per_mol": 398, "log10_of_the_prefactor_of_exp(−ΔH/RT)_per_s": 16.9}}, "300 °C": {"log10_of_the_rate_per_s": {"ωB97M-V": -19.3, "PBE0-D3(BJ)": -16.9, "r²SCAN-D4": -17.4, "ωB97M(2)": -18.3, "CCSD(T)": -19.7}, "spread_across_methods_in_powers_of_ten": 2.8, "in_ωB97M-V": {"set_by": "the products' parting", "ΔH_kJ_per_mol": 397, "log10_of_the_prefactor_of_exp(−ΔH/RT)_per_s": 16.9}}, "400 °C": {"log10_of_the_rate_per_s": {"ωB97M-V": -13.9, "PBE0-D3(BJ)": -11.8, "r²SCAN-D4": -12.2, "ωB97M(2)": -13.0, "CCSD(T)": -14.2}, "spread_across_methods_in_powers_of_ten": 2.4, "in_ωB97M-V": {"set_by": "the products' parting", "ΔH_kJ_per_mol": 395, "log10_of_the_prefactor_of_exp(−ΔH/RT)_per_s": 16.8}}}, "species": [{"species": "Ca(OMe)2", "name": "dimethoxocalcium", "formula": "C2H6CaO2", "spin": "singlet", "starts_relaxed": {"by the learned potential": 32, "by DFT, until clearly higher": 1}, "in_PBE0-D3(BJ)": {"bonds_to_the_centre": [{"ligand": "OMe", "count": 2, "distances_Å": {"Ca–O": 2.023}, "bond_order": 0.35, "relaxed_force_constant_N_per_m": 236, "ligand's_intrinsic_charge_e": -0.95}], "angles_degrees": {"O–Ca–O": [172]}, "centre's_charge_e": {"intrinsic": 1.91, "Bader": 1.63}, "dipole_moment_D": 0.78, "highest_filled_level_eV": -6.47, "orbital_gap_eV": 5.21, "zero_point_energy_kJ_per_mol": 212.4, "entropy_at_298_K_J_per_mol_K": 381, "strongest_harmonic_infrared_bands_[cm⁻¹,km/mol]": [[181, 188], [521, 288], [1193, 826], [2945, 389], [2988, 339]], "atoms_Å": "Ca 0.000 0.000 0.000; C -2.993 -0.298 1.587; O -1.791 -0.167 0.925; H -3.092 -1.277 2.079; H -3.120 0.464 2.372; H -3.853 -0.198 0.908; C 3.214 0.070 -1.110; O 1.904 0.051 -0.682; H 3.703 1.036 -0.909; H 3.824 -0.702 -0.617; H 3.298 -0.106 -2.194"}}, {"species": "Ca(OMe)", "name": "methoxocalcium", "formula": "CH3CaO", "spin": "doublet", "⟨S²⟩_in_ωB97M-V": 0.75, "starts_relaxed": {"by the learned potential": 24, "by DFT, until clearly higher": 3}, "in_PBE0-D3(BJ)": {"bonds_to_the_centre": [{"ligand": "OMe", "count": 1, "distances_Å": {"Ca–O": 1.956}, "bond_order": 0.4, "relaxed_force_constant_N_per_m": 284, "ligand's_intrinsic_charge_e": -0.98}], "centre's_charge_e": {"intrinsic": 0.98, "Bader": 0.79}, "centre's_intrinsic_spin_population": 0.97, "dipole_moment_D": 1.07, "highest_filled_level_eV": -3.92, "orbital_gap_eV": 2.29, "zero_point_energy_kJ_per_mol": 106.5, "entropy_at_298_K_J_per_mol_K": 279, "strongest_harmonic_infrared_bands_[cm⁻¹,km/mol]": [[502, 50], [1207, 376], [1476, 16], [2967, 179], [3018, 104]], "atoms_Å": "Ca 0.000 0.000 0.000; C -0.447 3.081 -1.205; O -0.262 1.805 -0.707; H -1.214 3.102 -1.991; H -0.768 3.781 -0.421; H 0.476 3.485 -1.642"}}, {"species": "OMe", "name": "methoxyl radical", "formula": "CH3O", "smiles": "C[O]", "spin": "doublet", "⟨S²⟩_in_ωB97M-V": 0.754}], "run_times": ["search over shapes, conformers and spins, with the learned potential OrbMol-v2, 3 runs (5 to 11 atoms): 13 to 30 s each on 4 vCPUs (AMD EPYC).", "PBE0-D3(BJ) relaxations and vibrations, in the DFT code, 3 runs (5 to 11 atoms): 26 to 144 s each on 4 vCPUs (AMD EPYC).", "single points in four functionals, with PBE0's charges and bond orders, in the DFT code, 3 runs (5 to 11 atoms): 17 to 71 s each on 4 vCPUs (AMD EPYC).", "CCSD(T) in a triple-zeta basis, and MP2 in a quadruple-zeta one, in the DFT code (11 atoms): 21 s on 16 vCPUs (AMD EPYC).", "CCSD(T) in a triple-zeta basis, and MP2 in a quadruple-zeta one, in the DFT code (6 atoms): 20 s on 8 vCPUs (AMD EPYC).", "CCSD(T) in a triple-zeta basis, and MP2 in a quadruple-zeta one, in the DFT code (5 atoms): 16 s on 4 vCPUs (AMD EPYC).", "PBE0-D3(BJ) single points of the two unrelaxed fragments, in the DFT code (6 atoms): 14 s on 4 vCPUs (AMD EPYC)."]}